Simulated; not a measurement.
{"material": "HfO2 with La on 12.5% of the cation sites and F on 6.25% of the anion sites, stress-free", "wanted": "its permittivity, stiffness and piezoelectric constants", "series": ["Fluorite oxides with 4 La on cation sites and 4 F on anion sites, in a cell of 32 formula units, stress-free: the host changes", "HfO2 with 4 X on cation sites and 4 F on anion sites, in a cell of 32 formula units, stress-free: the element X changes", "HfO2 with n La on cation sites and n F on anion sites, in a cell of 32 formula units, stress-free: the number n changes"], "method": "Plane-wave PAW DFT in our DFT code, at 0 K, in a neutral periodic cell of 32 formula units, Hf28La4O60F4, with a smooth cutoff centred at 570 eV (510 in HSE06). Structures were searched with the learned potential PET-MAD, and relaxed on the forces of r²SCAN+rVV10. The cations are in one fixed quasi-random arrangement. Vacancies and guest anions are on the lowest sites that a search of each stress-free phase found. The search for the tetragonal phase leans against forms in which Hf and Zr lose their eighth bond, so such a form can lie lower. The cell's edges are relaxed and its angles held, but for the monoclinic one. Values in r²SCAN, PBEsol, LDA and HSE06 are each relaxed again in that functional, on its own lattice. Gaps are between the last filled and the first empty level on four k-points that include Γ, after a search for lower electronic states. Optical permittivities and Born charges are by perturbation theory, on k-points that our DFT code refines. The ions' harmonic response, the stiffness and the Berry phases are by finite differences on the k-point (¼, ¼, ¼), and in HSE06 on those four points.", "definitions": "Permittivities are relative and at fixed strain, stiffnesses are at fixed field, and piezoelectric constants are the proper ones. All are those of one domain, with no part from moving walls, hopping defects or a change of phase. Axes 1, 2 and 3 are x, y and z, which lie along or near each cell's a, b and c. In the polar phase a is the long axis, and c points along the polarisation as counted from the fluorite structure. The tetragonal phase has a cell like the fluorite's, and its fourfold axis is that of its largest shift, which is usually a. d33f is along c, with the plane across it clamped. A mean is a third of the trace. The effective polar frequency is that at which one vibration with all the Born charges' strength would give the ions' part of the permittivity. The shifts are means along axis 3, for a field or a strain along it, and linearity is tested only there. Coordinations are Hoppe's effective ones.", "known_errors": ["Mean errors of r²SCAN+rVV10 against measurements at room temperature, with marks that were set beforehand: monoclinic and polar fluorites' static permittivity, 17% on 4 values (mark 25%); bulk yttria-stabilised zirconia's static permittivity, 21% on 4 values (mark 20%) and 44% on 1 change with doping, which misses; doped tetragonal and cubic films' static permittivity, 41% on 6 values (mark 25%), which misses; yttria-stabilised zirconia's optical permittivity, 9% on 1 value (mark 10%).", "For HfO2 and its alloys alone, the sizes were off by these amounts: static permittivity −31 to +145% (8 values).", "For ZrO2 and its alloys alone, the sizes were off by these amounts: static permittivity −11 to +27% (6 values); optical permittivity +9% (1 value).", "Laboratories differ by up to about half on these permittivities. Stiffnesses, piezoelectric constants, strained films and uncompensated vacancies weren't checked against measurements.", "Against denser k-meshes, in one or two doped cells, the semilocal permittivities, stiffnesses and e33 moved by 0.2% at most, and the shears' e by under 2%, but the one k-point splits tetragonal HfO2's two equal principal values by up to 6%.", "In 16 polar cells VASP, along our DFT code's patterns of shifts, differed on average by 2.9% in the ions' part of ε33, 3.7% in e33 and 0.6% in C33.", "In 3 doped hafnias, the standard deviation between two or three quasi-random arrangements was 0 to 2% in the monoclinic phase's mean static permittivity, 1 to 5% in the polar one's, 18 to 39% in the tetragonal one's and 7 to 43% in e33.", "In 5 doped zirconias, the standard deviation between two or three quasi-random arrangements was 0 to 1% in the monoclinic phase's mean static permittivity, 1 to 10% in the polar one's, 2 to 7% in the tetragonal one's and 3 to 32% in e33."], "doubts": ["Some of these results are doubtful; see the notes after them."], "phases": {"polar orthorhombic (Pca2₁)": {"mean_static_permittivity": {"r²SCAN+rVV10": 22.0, "r²SCAN": 22.8, "PBEsol": 23.3, "LDA": 21.9, "HSE06": 22.2}, "static_permittivity_11_22_33": {"r²SCAN+rVV10": [20.0, 22.8, 23.3], "r²SCAN": [20.7, 23.7, 24.2], "PBEsol": [21.2, 24.6, 24.3], "LDA": [20.0, 23.2, 22.6], "HSE06": [19.8, 22.8, 23.8]}, "mean_optical_permittivity": {"r²SCAN+rVV10": 4.57, "r²SCAN": 4.55, "PBEsol": 4.96, "LDA": 4.98, "HSE06": 4.27}, "e33_C_per_m2": {"r²SCAN+rVV10": -1.11, "r²SCAN": -1.04, "PBEsol": -1.05, "LDA": -1.14, "HSE06": -1.14}, "e31_C_per_m2": {"r²SCAN+rVV10": -1.46, "r²SCAN": -1.83, "PBEsol": -1.45, "LDA": -1.11, "HSE06": -2.05}, "e32_C_per_m2": {"r²SCAN+rVV10": -1.11, "r²SCAN": -1.16, "PBEsol": -1.07, "LDA": -1.0, "HSE06": -1.21}, "e15_C_per_m2": {"r²SCAN+rVV10": -0.18, "r²SCAN": -0.27, "PBEsol": -0.17, "LDA": -0.07, "HSE06": -0.34}, "e24_C_per_m2": {"r²SCAN+rVV10": 0.57, "r²SCAN": 0.54, "PBEsol": 0.58, "LDA": 0.61, "HSE06": 0.45}, "d33_pm_per_V": {"r²SCAN+rVV10": -1.4, "r²SCAN": -0.9, "PBEsol": -1.3, "LDA": -1.9, "HSE06": -1.1}, "d31_pm_per_V": {"r²SCAN+rVV10": -3.3, "r²SCAN": -5.1, "PBEsol": -3.5, "LDA": -1.8, "HSE06": -6.3}, "d32_pm_per_V": {"r²SCAN+rVV10": -1.3, "r²SCAN": -1.2, "PBEsol": -1.3, "LDA": -1.2, "HSE06": -1.0}, "d15_pm_per_V": {"r²SCAN+rVV10": -2.1, "r²SCAN": -3.5, "PBEsol": -2.2, "LDA": -0.9, "HSE06": -4.6}, "d24_pm_per_V": {"r²SCAN+rVV10": 7.0, "r²SCAN": 6.9, "PBEsol": 7.6, "LDA": 7.4, "HSE06": 5.5}, "d33f_pm_per_V": {"r²SCAN+rVV10": -3.01, "r²SCAN": -2.84, "PBEsol": -2.95, "LDA": -3.05, "HSE06": -3.09}, "C11_C22_C33_GPa": {"r²SCAN+rVV10": [344, 356, 367], "r²SCAN": [318, 353, 366], "PBEsol": [329, 344, 356], "LDA": [365, 361, 374], "HSE06": [302, 359, 369]}, "C23_C13_C12_GPa": {"r²SCAN+rVV10": [138, 120, 139], "r²SCAN": [135, 110, 127], "PBEsol": [134, 117, 133], "LDA": [145, 135, 151], "HSE06": [131, 99, 120]}, "C44_C55_C66_GPa": {"r²SCAN+rVV10": [83, 84, 107], "r²SCAN": [81, 78, 102], "PBEsol": [78, 78, 100], "LDA": [84, 87, 109], "HSE06": [83, 75, 100]}, "Hill_bulk_and_shear_moduli_GPa": {"r²SCAN+rVV10": [207, 98], "r²SCAN": [197, 95], "PBEsol": [199, 93], "LDA": [218, 99], "HSE06": [191, 95]}, "gap_eV": {"r²SCAN+rVV10": 4.74, "r²SCAN": 4.76, "PBEsol": 4.18, "LDA": 4.14, "HSE06": 5.93}, "lattice_constants_A": {"r²SCAN+rVV10": [5.302, 5.097, 5.155], "r²SCAN": [5.32, 5.11, 5.17], "PBEsol": [5.296, 5.095, 5.151], "LDA": [5.246, 5.053, 5.107], "HSE06": [5.322, 5.114, 5.169]}, "what_explains_them_in_r²SCAN+rVV10": {"volume_per_cation_site_A3": 34.83, "density_g_per_cm3": 9.818, "by_element": {"La": {"coordination": 7.1, "bond_A": 2.4, "bader_charge_e": 2.16, "mean_born_charge_e": 4.27, "shift_against_O_pm_per_MV_per_cm": 1.03, "shift_against_O_pm_per_percent_of_strain": -1.56}, "Hf": {"coordination": 6.7, "bond_A": 2.133, "bader_charge_e": 2.73, "mean_born_charge_e": 5.15, "shift_against_O_pm_per_MV_per_cm": 0.74, "shift_against_O_pm_per_percent_of_strain": -0.77}, "O": {"coordination": 3.3, "bond_A": 2.144, "bader_charge_e": -1.36, "mean_born_charge_e": -2.59}, "F": {"coordination": 2.6, "bond_A": 2.204, "bader_charge_e": -0.81, "mean_born_charge_e": -1.57, "shift_against_O_pm_per_MV_per_cm": -1.25, "shift_against_O_pm_per_percent_of_strain": 0.72}}, "largest_shear_stress_that_the_held_shape_leaves_GPa": 1.7, "anions'_mean_polar_shift_A": 0.271, "vacancies'_and_guest_anions'_sites": [{"what": "F", "bonded_sites": ["Hf", "Hf", "La"], "nearest_dopant_A": 2.0}, {"what": "F", "bonded_sites": ["Hf", "Hf", "Hf"], "nearest_dopant_A": 3.5}, {"what": "F", "bonded_sites": ["Hf", "Hf", "La"], "nearest_dopant_A": 2.2}, {"what": "F", "bonded_sites": ["Hf", "Hf", "Hf"], "nearest_dopant_A": 4.4}], "effective_polar_frequency_per_cm": 286, "ions'_part_of_the_permittivity_33": {"linear": 18.7, "between fields of ±1 MV/cm": 18.7}, "with_the_ions_clamped": {"e33_C_per_m2": 0.53, "C33_GPa": 416}, "ions'_part_of_e33_C_per_m2": {"linear": -1.64, "between strains of ±0.5%": -1.64}}}, "tetragonal (P4₂/nmc)": {"mean_static_permittivity": {"r²SCAN+rVV10": 27.0, "r²SCAN": 28.1, "PBEsol": 29.1, "LDA": 28.2, "HSE06": 27.2}, "static_permittivity's_principal_values": {"r²SCAN+rVV10": [24.7, 26.7, 29.5], "r²SCAN": [26.4, 27.8, 30.1], "PBEsol": [26.9, 28.6, 31.9], "LDA": [23.7, 27.2, 33.6], "HSE06": [25.1, 27.2, 29.3]}, "mean_optical_permittivity": {"r²SCAN+rVV10": 4.59, "r²SCAN": 4.57, "PBEsol": 4.98, "LDA": 5.01, "HSE06": 4.29}, "Hill_bulk_and_shear_moduli_GPa": {"r²SCAN+rVV10": [204, 70]}, "gap_eV": {"r²SCAN+rVV10": 4.7, "r²SCAN": 4.71, "PBEsol": 4.17, "LDA": 4.17, "HSE06": 5.88}, "lattice_constants_A": {"r²SCAN+rVV10": [5.167, 5.176, 5.192], "r²SCAN": [5.182, 5.19, 5.208], "PBEsol": [5.162, 5.172, 5.185], "LDA": [5.115, 5.125, 5.137], "HSE06": [5.183, 5.189, 5.205]}, "share_of_Hf_and_Zr_with_eight_bonds_of_those_that_vacancies_allow": {"r²SCAN+rVV10": 0.29, "r²SCAN": 0.29, "PBEsol": 0.29, "LDA": 0.32, "HSE06": 0.29}, "what_explains_them_in_r²SCAN+rVV10": {"volume_per_cation_site_A3": 34.71, "density_g_per_cm3": 9.851, "by_element": {"La": {"coordination": 7.9, "bond_A": 2.438, "bader_charge_e": 2.15, "mean_born_charge_e": 4.19, "shift_against_O_pm_per_MV_per_cm": 0.66}, "Hf": {"coordination": 6.7, "bond_A": 2.137, "bader_charge_e": 2.74, "mean_born_charge_e": 5.2, "shift_against_O_pm_per_MV_per_cm": 0.85}, "O": {"coordination": 3.3, "bond_A": 2.152, "bader_charge_e": -1.37, "mean_born_charge_e": -2.6}, "F": {"coordination": 2.8, "bond_A": 2.251, "bader_charge_e": -0.81, "mean_born_charge_e": -1.55, "shift_against_O_pm_per_MV_per_cm": -0.25}}, "largest_shear_stress_that_the_held_shape_leaves_GPa": 1.2, "anions'_mean_tetragonal_shift_along_a_b_c_A": [0.13, 0.06, 0.21], "vacancies'_and_guest_anions'_sites": [{"what": "F", "bonded_sites": ["Hf", "Hf", "Hf", "Hf"], "nearest_dopant_A": 4.2}, {"what": "F", "bonded_sites": ["Hf", "Hf", "Hf", "Hf"], "nearest_dopant_A": 4.2}, {"what": "F", "bonded_sites": ["Hf", "Hf", "Hf", "Hf"], "nearest_dopant_A": 4.4}, {"what": "F", "bonded_sites": ["Hf", "Hf", "Hf", "Hf"], "nearest_dopant_A": 4.1}], "effective_polar_frequency_per_cm": 252, "ions'_part_of_the_permittivity_33": {"linear": 20.6, "between fields of ±1 MV/cm": 20.7}}}, "monoclinic (P2₁/c)": {"mean_static_permittivity": {"r²SCAN+rVV10": 18.6, "r²SCAN": 19.1, "PBEsol": 19.4, "LDA": 18.4, "HSE06": 18.5}, "static_permittivity's_principal_values": {"r²SCAN+rVV10": [16.5, 18.3, 21.0], "r²SCAN": [16.9, 18.8, 21.6], "PBEsol": [17.3, 19.1, 21.8], "LDA": [16.4, 18.2, 20.6], "HSE06": [16.5, 18.1, 20.8]}, "mean_optical_permittivity": {"r²SCAN+rVV10": 4.41, "r²SCAN": 4.39, "PBEsol": 4.77, "LDA": 4.8, "HSE06": 4.12}, "Hill_bulk_and_shear_moduli_GPa": {"r²SCAN+rVV10": [194, 84]}, "gap_eV": {"r²SCAN+rVV10": 4.78, "r²SCAN": 4.81, "PBEsol": 4.22, "LDA": 4.17, "HSE06": 5.96}, "lattice_constants_A": {"r²SCAN+rVV10": [5.371, 5.21, 5.212], "r²SCAN": [5.389, 5.227, 5.224], "PBEsol": [5.365, 5.21, 5.213], "LDA": [5.311, 5.161, 5.174], "HSE06": [5.391, 5.239, 5.221]}, "what_explains_them_in_r²SCAN+rVV10": {"angles_deg": [90.0, 90.0, 98.7], "volume_per_cation_site_A3": 36.04, "density_g_per_cm3": 9.487, "by_element": {"La": {"coordination": 6.8, "bond_A": 2.378, "bader_charge_e": 2.17, "mean_born_charge_e": 4.31, "shift_against_O_pm_per_MV_per_cm": 0.63}, "Hf": {"coordination": 6.6, "bond_A": 2.13, "bader_charge_e": 2.72, "mean_born_charge_e": 5.08, "shift_against_O_pm_per_MV_per_cm": 0.56}, "O": {"coordination": 3.3, "bond_A": 2.141, "bader_charge_e": -1.36, "mean_born_charge_e": -2.56}, "F": {"coordination": 2.6, "bond_A": 2.25, "bader_charge_e": -0.81, "mean_born_charge_e": -1.54, "shift_against_O_pm_per_MV_per_cm": -0.1}}, "largest_shear_stress_that_the_held_shape_leaves_GPa": 0.5, "vacancies'_and_guest_anions'_sites": [{"what": "F", "bonded_sites": ["Hf", "Hf", "La"], "nearest_dopant_A": 2.2}, {"what": "F", "bonded_sites": ["Hf", "Hf", "La"], "nearest_dopant_A": 2.1}, {"what": "F", "bonded_sites": ["Hf", "Hf", "La"], "nearest_dopant_A": 2.2}, {"what": "F", "bonded_sites": ["Hf", "Hf", "La"], "nearest_dopant_A": 2.2}], "effective_polar_frequency_per_cm": 311, "ions'_part_of_the_permittivity_33": {"linear": 14.0, "between fields of ±1 MV/cm": 14.0}}}}, "changes": {"from": "HfO2, stress-free", "the polar phase's mean static permittivity": {"r²SCAN+rVV10": 1.1, "r²SCAN": 1.2, "PBEsol": 1.0, "LDA": 0.8, "HSE06": 1.4, "methods_agree_on_the_sign": "yes"}, "the polar phase's e33, in C/m²": {"r²SCAN+rVV10": 0.29, "r²SCAN": 0.23, "PBEsol": 0.29, "LDA": 0.33, "HSE06": 0.16, "methods_agree_on_the_sign": "yes"}, "the polar phase's d33 with its plane clamped, in pm/V": {"r²SCAN+rVV10": 0.41, "r²SCAN": 0.26, "PBEsol": 0.47, "LDA": 0.59, "HSE06": 0.02, "methods_agree_on_the_sign": "too close to tell"}, "the tetragonal phase's mean static permittivity": {"r²SCAN+rVV10": -52.6, "r²SCAN": -94.0, "PBEsol": -56.3, "LDA": -28.0, "HSE06": -54.1, "methods_agree_on_the_sign": "yes"}, "the monoclinic phase's mean static permittivity": {"r²SCAN+rVV10": 1.3, "r²SCAN": 1.5, "PBEsol": 1.2, "LDA": 0.9, "HSE06": 1.5, "methods_agree_on_the_sign": "yes"}}, "r²SCAN+rVV10_structure_of_the_polar_phase": {"cell_A": [[10.603, 0.0, 0.0], [0.0, 10.194, 0.0], [0.0, 0.0, 10.309]], "fractional_positions": {"La": "0.9912 0.0045 0.9924; 0.7636 0.4957 0.7433; 0.4982 0.4991 0.4927; 0.5019 0.2475 0.2404", "Hf": "0.9836 0.9918 0.5013; 0.0066 0.7622 0.7463; 0.0192 0.7548 0.2503; 0.9850 0.4934 0.0034; 0.9893 0.4926 0.4912; 0.0195 0.2592 0.7475; 0.0181 0.2597 0.2531; 0.7613 0.9923 0.7442; 0.7762 0.9791 0.2514; 0.7356 0.7684 0.0136; 0.7337 0.7595 0.4988; 0.7683 0.4874 0.2486; 0.7340 0.2628 0.9976; 0.7524 0.2616 0.4997; 0.4794 0.9934 0.9976; 0.4730 0.9702 0.5018; 0.5083 0.7672 0.7575; 0.5152 0.7587 0.2463; 0.4825 0.4984 0.0019; 0.5136 0.2564 0.7608; 0.2611 0.9901 0.7501; 0.2648 0.9871 0.2580; 0.2362 0.7629 0.0081; 0.2256 0.7528 0.5061; 0.2739 0.4759 0.7452; 0.2615 0.4941 0.2483; 0.2326 0.2674 0.0048; 0.2345 0.2542 0.5000", "O": "0.8522 0.8501 0.8679; 0.8774 0.8512 0.6229; 0.8716 0.8502 0.3767; 0.8761 0.8487 0.1338; 0.9492 0.5977 0.8296; 0.8241 0.5885 0.5391; 0.9359 0.5861 0.3089; 0.8169 0.5941 0.0646; 0.8816 0.3405 0.8805; 0.8956 0.3504 0.6144; 0.8748 0.3525 0.3725; 0.8842 0.3612 0.1279; 0.9288 0.0877 0.7853; 0.8092 0.0815 0.5583; 0.9338 0.0889 0.3235; 0.8061 0.1051 0.0935; 0.6112 0.8939 0.8800; 0.6225 0.9018 0.6284; 0.6177 0.8861 0.3796; 0.6325 0.9010 0.1314; 0.5987 0.6620 0.6128; 0.6731 0.6511 0.3292; 0.5681 0.6664 0.0715; 0.6063 0.3885 0.8792; 0.6360 0.3543 0.6247; 0.6446 0.3782 0.3692; 0.6380 0.4028 0.1157; 0.6840 0.1583 0.8119; 0.5682 0.1594 0.0379; 0.3616 0.8584 0.8795; 0.3763 0.8469 0.6324; 0.3654 0.8365 0.3834; 0.3839 0.8588 0.1278; 0.4353 0.5916 0.8221; 0.3102 0.5954 0.5848; 0.4273 0.5913 0.2910; 0.3144 0.5967 0.0619; 0.3693 0.3518 0.8744; 0.3784 0.3391 0.6323; 0.3486 0.3613 0.3746; 0.3703 0.3710 0.1141; 0.4280 0.0850 0.8163; 0.3162 0.0820 0.5731; 0.4285 0.0626 0.3340; 0.3228 0.0996 0.0843; 0.1237 0.8706 0.8659; 0.1283 0.8933 0.6245; 0.1155 0.8920 0.3783; 0.1427 0.8854 0.1347; 0.0636 0.6563 0.5790; 0.1761 0.6534 0.3328; 0.0692 0.6625 0.0720; 0.1245 0.3955 0.8745; 0.1374 0.3897 0.6245; 0.1149 0.3897 0.3744; 0.1297 0.4067 0.1257; 0.1733 0.1475 0.8351; 0.0697 0.1561 0.5693; 0.1839 0.1545 0.3254; 0.0787 0.1787 0.0853", "F": "0.6696 0.6685 0.8497; 0.5597 0.1459 0.5564; 0.6877 0.1375 0.3383; 0.1909 0.6491 0.8210"}}, "notes_on_the_results": {"doubts": ["In every method the tetragonal cell has distorted with the cell's own period, and only 29 to 32% of the Hf and Zr that could have eight bonds keep them. That can halve its permittivity."]}, "run_times": ["one phase's search with PET-MAD, and its r²SCAN+rVV10 relaxations in our DFT code, 6 runs (96 atoms): 848 to 6,406 s each on 8 vCPUs (AMD EPYC, Intel Xeon).", "r²SCAN+rVV10 relaxations and responses to fields and strains, for 3 phases, in our DFT code (96 atoms): 8,338 s on 16 vCPUs (Intel Xeon).", "the phases relaxed again in r²SCAN, in our DFT code, with steps from PET-MAD (96 atoms): 174 s on 8 vCPUs (AMD EPYC).", "r²SCAN relaxations and responses to fields and strains, for 3 phases, in our DFT code (96 atoms): 2,544 s on 16 vCPUs (Intel Xeon).", "the phases relaxed again in PBEsol, in our DFT code, with steps from PET-MAD (96 atoms): 300 s on 8 vCPUs (Intel Xeon).", "PBEsol relaxations and responses to fields and strains, for 3 phases, in our DFT code (96 atoms): 2,132 s on 16 vCPUs (Intel Xeon).", "the phases relaxed again in LDA, in our DFT code, with steps from PET-MAD (96 atoms): 256 s on 8 vCPUs (Intel Xeon).", "LDA relaxations and responses to fields and strains, for 3 phases, in our DFT code (96 atoms): 1,090 s on 16 vCPUs (AMD EPYC).", "HSE06 relaxations and responses to fields and strains, for 3 phases, in our DFT code (96 atoms): 536 s on one H100."]}